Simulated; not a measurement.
{"property": "hyperfine couplings of a paramagnetic defect, as ESR and ENDOR would see them", "host": "crystalline InGaZnO₄, with Ga and Zn ordered in rows", "formula": "InGaZnO4", "defect": "Li on a site of Zn next to N on a site of O", "symbol": "Li_Zn–N_O", "charge": 3, "spin_S": "1/2", "lies_on": "site 1 of O's 4 kinds (2 Ga and 2 Zn at a mean 1.99 Å in the crystal)", "method": "Every coupling is calculated by DFT, and not measured, in the plane-wave PAW program VASP 6.6.1 (a patched build), with the tensors as in Szász, Hornos, Marsman and Gali (Phys. Rev. B 88, 075202). Each is under its method's name: the screened hybrid HSE06; DD-PBE0, an unscreened hybrid with a share of 1/ε∞ = 0.247 of exact exchange (with ε∞ from r²SCAN in our DFT code); the meta-GGA r²SCAN; or the GGA PBEsol. With less exact exchange a trapped carrier tends to spread further. The cell has 168 sites, on r²SCAN's lattice from our DFT code, with the Γ point alone, a cutoff of 435 eV and the PAW files Ga_d_GW, In_d, Li_sv_GW, N, O and Zn_GW. The starting structure and the spin came from an earlier search over sites, shapes and spins, in r²SCAN and HSE06 in our DFT code. HSE06 relaxed it at that spin, aiming at forces under 0.05 eV/Å. Each method was then made self-consistent at that one structure and spin, from HSE06's orbitals. The contact term includes VASP's perturbative term for the core's polarisation at N and O, which VASP finds with a GGA's potential in every method. It leaves out the frozen core's polarisation at Ga, In and Zn. The calculation is scalar-relativistic, with no spin–orbit coupling, and so has no g shift and no orbital term. It has no vibrations either. Nuclear spins, moments and abundances are from EasySpin's table, after Stone (IAEA INDC(NDS)-0658 and 0650). For Zn the quadrupole moment is from Stone's later table (INDC(NDS)-0833).", "lab_check": "For nuclei other than transition-metal guests' own, the method passed its check against 73 measured couplings of 45 centres: HSE06's median error in a coupling's size was 7%, with 65 within 30%. DD-PBE0's was 7%, r²SCAN's 10% and PBEsol's 19%. HSE06's median error in 16 measured quadrupole couplings' sizes was 8%, and 58 of 71 centres had the point group of their source's model. Signs weren't checked, and many of the measured values were read from abstracts or from others' tables. Another 8 measured centres have no finished calculation.", "known_error": "In tests in HSE06 on a few centres, the largest coupling of the atom with the most spin changed by up to 7% in a cell twice as large (5 centres, in SiC, AlN, Si₃N₄ and HfO₂), by up to 3% with a higher cutoff and finer grids (9 centres), and by under 1% when relaxed further (10). In the first two of those tests, weaker couplings changed by up to 11% and 6%. All of those were at the Γ point. For five more centres in smaller cells of InGaZnO₄, In₂O₃ and ZnO, three of them at a mean-value point, the higher cutoff and finer grids changed none by over 4%. In narrower gaps the spin reaches further, and the errors are larger: for Se⁺ in Si, in PBEsol, 512 sites on a mesh changed the nearest Si's coupling by about 20%, and a weaker one by over a factor of two. Each PAW file was tested on a few small radicals or free ions, against all-electron X2C in PySCF in the same functional, with the coupling's operator by our own code. Each isotope below has VASP's error in a for the worst test with s-like spin, and for the worst with pure p or d spin, whose a comes from polarisation alone, where there was such a test. Those errors are percentages of the all-electron HSE06 value, and a positive one lies on the side away from zero. With p or d spin, much of r²SCAN's and PBEsol's difference from HSE06 in a is this error in the core's treatment, so b and the atoms' spins compare the functionals more fairly. The field gradients weren't tested in that way. Quadrupole couplings of B, Zn, Ga, Ge and In may be somewhat off. Searching 61 defects again, with three times the random moves, found a lower state at 7 of their 183 stable charges (4%).", "definitions": "Couplings are for H = S·A·I, with the state's whole spin S, and include the sign of the isotope's magnetic moment. The isotropic part a is the contact term. The axial part b is half of the dipolar principal value of largest size, so an axial tensor has a + 2b along its axis and a − b across it. At g = 2, 28.0 MHz splits a line by 1 mT. Vzz is the electric field gradient's principal value of largest size, and η is |Vxx − Vyy|/|Vzz|. In the methods other than HSE06, b and Vzz are from the principal values whose axes lie nearest to HSE06's. An atom's spin is the net spin, in electrons, of all the space that is nearer to it than to any other atom, so a vacancy's is shared among its neighbours. The parts by angular momentum are those within its PAW sphere, which misses much of a diffuse orbital and can take in some of a neighbour's. Places are in Å from the defect's middle. They and the axes are in the Cartesian frame of the primitive cell below. A small v is a vacancy.", "notes": ["The quadrupole coupling of Li may be somewhat too large. "], "structure_in_HSE06": {"in_words": "One Li lies 0.93 Å from a 5-fold site of Zn, with 2 O at 1.74 to 1.80 Å, 1 N at 1.86 Å and 1 Ga at 2.59 Å. One N lies between the sites, with 2 O at 1.32 to 1.38 Å and 1 Li at 1.86 Å. A 4-fold site of O is empty, 1.74 Å from the Li and 2.20 Å from the N. Those two atoms are 1.86 Å apart.", "atoms_as_element_x_y_z_spin": ["Li 0.66 -0.49 0.47 0.03", "N -0.78 -0.65 -0.69 0.62", "O -0.32 -0.90 -1.90 0.19", "O -1.59 -1.65 -0.18 0.10", "O 1.87 -1.73 0.28 0.00", "O 0.16 -0.69 2.18 0.00", "Zn -1.78 2.13 -0.18 0.00", "Ga 2.01 2.23 -0.10 0.00", "O 1.51 1.92 1.77 0.00", "Ga 0.05 1.12 2.62 0.00", "O -1.45 2.02 1.96 0.00", "Ga 1.82 -1.75 2.42 0.00", "Ga -3.40 -0.77 -0.17 0.01", "O 1.63 2.01 -1.90 0.00", "Ga 3.44 -0.82 -0.08 0.00", "O -3.32 -0.83 -2.09 0.00", "O -1.59 2.02 -2.10 0.00"]}, "spin_on_all_atoms_by_element": {"HSE06": {"Ga": 0.01, "In": 0.01, "Li": 0.03, "N": 0.62, "O": 0.33, "Zn": 0.0}, "DD-PBE0": {"Ga": 0.01, "In": 0.01, "Li": 0.03, "N": 0.62, "O": 0.33, "Zn": 0.0}, "r²SCAN": {"Ga": 0.02, "In": 0.01, "Li": 0.02, "N": 0.6, "O": 0.34, "Zn": 0.0}, "PBEsol": {"Ga": 0.02, "In": 0.02, "Li": 0.03, "N": 0.55, "O": 0.38, "Zn": 0.01}}, "isotopes": {"¹⁴N": {"I": "1", "γ/2π_MHz/T": 3.078, "Q_barn": 0.02044, "natural_abundance_percent": 99.632, "tests_on_radicals": {"with s-like spin": {"all_electron_a_in_HSE06_MHz": 127, "VASP's_error_percent": {"HSE06": 2, "r²SCAN": 13, "PBEsol": 5}}, "with pure p spin": {"all_electron_a_in_HSE06_MHz": 26.2, "VASP's_error_percent": {"HSE06": 6, "r²SCAN": 67, "PBEsol": 22}}, "VASP's_error_in_b_in_HSE06_percent": 3}}, "⁷Li": {"I": "3/2", "γ/2π_MHz/T": 16.548, "Q_barn": -0.04, "natural_abundance_percent": 92.41, "tests_on_radicals": {"with s-like spin": {"all_electron_a_in_HSE06_MHz": 385, "VASP's_error_percent": {"HSE06": -5, "r²SCAN": -7, "PBEsol": -4}}}}, "¹⁷O": {"I": "5/2", "γ/2π_MHz/T": -5.774, "Q_barn": -0.0256, "natural_abundance_percent": 0.038, "tests_on_radicals": {"with s-like spin": {"all_electron_a_in_HSE06_MHz": -275, "VASP's_error_percent": {"HSE06": 3, "r²SCAN": 15, "PBEsol": 6}}, "with pure p spin": {"all_electron_a_in_HSE06_MHz": -58.8, "VASP's_error_percent": {"HSE06": 5, "r²SCAN": 69, "PBEsol": 19}}, "VASP's_error_in_b_in_HSE06_percent": 2}}, "⁶⁹Ga": {"I": "3/2", "γ/2π_MHz/T": 10.248, "Q_barn": 0.171, "natural_abundance_percent": 60.108, "tests_on_radicals": {"with s-like spin": {"all_electron_a_in_HSE06_MHz": 1783, "VASP's_error_percent": {"HSE06": -1, "r²SCAN": -3, "PBEsol": 0}}, "with pure p spin": {"all_electron_a_in_HSE06_MHz": -310, "VASP's_error_percent": {"HSE06": 22, "r²SCAN": 31, "PBEsol": 5}}, "VASP's_error_in_b_in_HSE06_percent": -2}}, "¹¹⁵In": {"I": "9/2", "γ/2π_MHz/T": 9.386, "Q_barn": 0.77, "natural_abundance_percent": 95.71, "tests_on_radicals": {"with s-like spin": {"all_electron_a_in_HSE06_MHz": 3007, "VASP's_error_percent": {"HSE06": -3, "r²SCAN": 0, "PBEsol": 1}}, "with pure p spin": {"all_electron_a_in_HSE06_MHz": -489, "VASP's_error_percent": {"HSE06": -3, "r²SCAN": 2, "PBEsol": -2}}, "VASP's_error_in_b_in_HSE06_percent": 0}}, "⁶⁷Zn": {"I": "5/2", "γ/2π_MHz/T": 2.669, "Q_barn": 0.122, "natural_abundance_percent": 4.1, "tests_on_radicals": {"with s-like spin": {"all_electron_a_in_HSE06_MHz": 577, "VASP's_error_percent": {"HSE06": -2, "r²SCAN": -1, "PBEsol": 0}}, "VASP's_error_in_b_in_HSE06_percent": 3}}}, "about_the_shells": "No symmetry was imposed on the runs. The approximate point group has those of the crystal's operations that keep the nearby atoms within 0.07 Å (0.2 Å in a flexible network, if its bonds match), and the main spins and their couplings within 15%, in HSE06 or on a mesh if one was run. Spins and tensors are averaged over it, since the supercell and its k-point often have less symmetry than the defect. Where they split like nuclei by more than that, the group found is too low. A shell is the nuclei of one element that lie about as far from the defect's middle and whose principal values match within about 5% of the largest, by symmetry or by chance. Its values are their mean, and its place, neighbours and axis are those of one of them. Only the defect's own atoms, those with the most spin and the most strongly coupled are given, and none that lies nearly as close to the defect's image in the next cell. The values are for one frozen structure, whose spin can be gathered on fewer atoms than ESR finds. A real centre that hops or tunnels between like distortions shows their average, and one on another of the host's sites may differ.", "approximate_point_group": "C1", "shells": [{"nucleus": "¹⁴N", "count": 1, "role": "the defect's own and the one with the most spin in HSE06", "place_Å": "-0.78 -0.65 -0.69", "neighbours": "2 O at 1.32 to 1.38 Å and 1 Li at 1.86 Å", "spin_on_each_atom": {"HSE06": 0.619, "DD-PBE0": 0.619, "r²SCAN": 0.605, "PBEsol": 0.553}, "spin_in_its_sphere_in_HSE06": {"s": 0.022, "p": 0.469}, "isotropic_a_MHz": {"HSE06": 40.0, "DD-PBE0": 39.5, "r²SCAN": 54.6, "PBEsol": 22.3}, "core's_part_of_a_in_HSE06_MHz": -38.4, "axial_b_MHz": {"HSE06": 39.4, "DD-PBE0": 39.4, "r²SCAN": 39.5, "PBEsol": 34.3}, "principal_values_in_HSE06_MHz": [119, 1.48, -0.17], "axis_of_b_in_HSE06": "0.80 -0.47 0.37", "quadrupole_coupling_eQVzz/h_MHz": {"HSE06": 5.22, "DD-PBE0": 5.22, "r²SCAN": 5.24, "PBEsol": 5.11}, "η_in_HSE06": 0.4}, {"nucleus": "⁷Li", "count": 1, "role": "the defect's own", "place_Å": "0.66 -0.49 0.47", "from_the_nearest_atom_with_the_most_spin_Å": 1.86, "neighbours": "2 O at 1.74 to 1.80 Å, 1 N at 1.86 Å and 1 Ga at 2.59 Å", "spin_on_each_atom": {"HSE06": 0.026, "DD-PBE0": 0.026, "r²SCAN": 0.025, "PBEsol": 0.027}, "spin_in_its_sphere_in_HSE06": {"s": 0.003, "p": 0.005}, "isotropic_a_MHz": {"HSE06": 23.2, "DD-PBE0": 23.1, "PBEsol": 20.7}, "axial_b_MHz": {"HSE06": 4.66, "DD-PBE0": 4.67, "r²SCAN": 4.55, "PBEsol": 4.39}, "principal_values_in_HSE06_MHz": [32.5, 18.7, 18.4], "axis_of_b_in_HSE06": "0.74 0.20 0.65", "quadrupole_coupling_eQVzz/h_MHz": {"HSE06": -0.35, "DD-PBE0": -0.35, "r²SCAN": -0.35, "PBEsol": -0.34}, "η_in_HSE06": 0.57}, {"nucleus": "¹⁷O", "count": 1, "place_Å": "-0.32 -0.90 -1.90", "from_the_nearest_atom_with_the_most_spin_Å": 1.32, "neighbours": "1 N at 1.32 Å and 2 In at 2.22 to 2.46 Å", "spin_on_each_atom": {"HSE06": 0.193, "DD-PBE0": 0.193, "r²SCAN": 0.192, "PBEsol": 0.201}, "spin_in_its_sphere_in_HSE06": {"s": 0.003, "p": 0.147}, "isotropic_a_MHz": {"HSE06": -22.1, "DD-PBE0": -21.7, "r²SCAN": -32.5, "PBEsol": -9.76}, "core's_part_of_a_in_HSE06_MHz": 27.6, "axial_b_MHz": {"HSE06": -35.3, "DD-PBE0": -35.3, "r²SCAN": -34.5, "PBEsol": -34.1}, "principal_values_in_HSE06_MHz": [-92.7, 14.5, 11.9], "axis_of_b_in_HSE06": "0.78 -0.50 0.38", "quadrupole_coupling_eQVzz/h_MHz": {"HSE06": -11.1, "DD-PBE0": -11.1, "r²SCAN": -10.9, "PBEsol": -10.2}, "η_in_HSE06": 0.33}, {"nucleus": "⁶⁹Ga", "count": 1, "place_Å": "-3.40 -0.77 -0.17", "from_the_nearest_atom_with_the_most_spin_Å": 2.67, "neighbours": "5 O at 1.84 to 2.11 Å", "spin_on_each_atom": {"HSE06": 0.007, "DD-PBE0": 0.007, "r²SCAN": 0.008, "PBEsol": 0.01}, "spin_in_its_sphere_in_HSE06": {"s": 0.003, "p": 0.003, "d": 0.003}, "isotropic_a_MHz": {"HSE06": 54.1, "DD-PBE0": 54.7, "r²SCAN": 64.3, "PBEsol": 69.4}, "axial_b_MHz": {"HSE06": 3.59, "DD-PBE0": 3.61, "r²SCAN": 3.94, "PBEsol": 4.34}, "principal_values_in_HSE06_MHz": [61.3, 51.5, 49.5], "axis_of_b_in_HSE06": "0.74 -0.67 -0.07", "quadrupole_coupling_eQVzz/h_MHz": {"HSE06": 28.4, "DD-PBE0": 28.5, "r²SCAN": 27.6, "PBEsol": 27.8}, "η_in_HSE06": 0.63}, {"nucleus": "¹⁷O", "count": 1, "place_Å": "-1.59 -1.65 -0.18", "from_the_nearest_atom_with_the_most_spin_Å": 1.38, "neighbours": "1 N at 1.38 Å and 2 Ga at 2.00 to 2.11 Å", "spin_on_each_atom": {"HSE06": 0.102, "DD-PBE0": 0.102, "r²SCAN": 0.107, "PBEsol": 0.114}, "spin_in_its_sphere_in_HSE06": {"s": 0.002, "p": 0.075}, "isotropic_a_MHz": {"HSE06": -11.8, "DD-PBE0": -11.6, "r²SCAN": -20.7, "PBEsol": -4.55}, "core's_part_of_a_in_HSE06_MHz": 14.3, "axial_b_MHz": {"HSE06": -20.1, "DD-PBE0": -20.1, "r²SCAN": -20.4, "PBEsol": -20.2}, "principal_values_in_HSE06_MHz": [-52.0, 10.1, 6.57], "axis_of_b_in_HSE06": "0.75 -0.44 0.50", "quadrupole_coupling_eQVzz/h_MHz": {"HSE06": -12.1, "DD-PBE0": -12.1, "r²SCAN": -11.8, "PBEsol": -11.1}, "η_in_HSE06": 0.72}, {"nucleus": "¹¹⁵In", "count": 1, "place_Å": "-1.74 -1.83 -3.33", "from_the_nearest_atom_with_the_most_spin_Å": 3.05, "neighbours": "6 O at 2.08 to 2.24 Å", "spin_on_each_atom": {"HSE06": 0.004, "DD-PBE0": 0.004, "r²SCAN": 0.004, "PBEsol": 0.006}, "spin_in_its_sphere_in_HSE06": {"s": 0.001, "p": 0.002, "d": 0.002}, "isotropic_a_MHz": {"HSE06": 37.7, "DD-PBE0": 37.7, "r²SCAN": 46.6, "PBEsol": 61.1}, "axial_b_MHz": {"HSE06": 3.88, "DD-PBE0": 3.9, "r²SCAN": 4.01, "PBEsol": 4.66}, "principal_values_in_HSE06_MHz": [45.5, 34.1, 33.5], "axis_of_b_in_HSE06": "0.45 0.59 0.67", "quadrupole_coupling_eQVzz/h_MHz": {"HSE06": 155, "DD-PBE0": 155, "r²SCAN": 148, "PBEsol": 149}, "η_in_HSE06": 0.64}, {"nucleus": "⁶⁹Ga", "count": 1, "place_Å": "-1.59 -3.76 -0.18", "from_the_nearest_atom_with_the_most_spin_Å": 3.25, "neighbours": "5 O at 1.86 to 2.12 Å", "spin_on_each_atom": {"HSE06": 0.006, "DD-PBE0": 0.006, "r²SCAN": 0.007, "PBEsol": 0.008}, "spin_in_its_sphere_in_HSE06": {"s": 0.002, "p": 0.003, "d": 0.001}, "isotropic_a_MHz": {"HSE06": 26.9, "DD-PBE0": 27.1, "r²SCAN": 33.1, "PBEsol": 47.0}, "axial_b_MHz": {"HSE06": 2.93, "DD-PBE0": 2.94, "r²SCAN": 3.16, "PBEsol": 3.45}, "principal_values_in_HSE06_MHz": [32.7, 24.0, 23.9], "axis_of_b_in_HSE06": "0.26 0.96 0.13", "quadrupole_coupling_eQVzz/h_MHz": {"HSE06": 41.8, "DD-PBE0": 41.9, "r²SCAN": 40.5, "PBEsol": 40.3}, "η_in_HSE06": 0.4}, {"nucleus": "⁶⁷Zn", "count": 1, "place_Å": "-1.78 2.13 -0.18", "from_the_nearest_atom_with_the_most_spin_Å": 3.01, "neighbours": "4 O at 1.93 to 2.16 Å", "spin_on_each_atom": {"HSE06": 0.002, "DD-PBE0": 0.002, "r²SCAN": 0.002, "PBEsol": 0.004}, "spin_in_its_sphere_in_HSE06": {"d": 0.001}, "isotropic_a_MHz": {"HSE06": -1.17, "DD-PBE0": -1.18, "r²SCAN": -1.02, "PBEsol": -0.15}, "axial_b_MHz": {"HSE06": 0.27, "DD-PBE0": 0.28, "r²SCAN": 0.3, "PBEsol": 0.35}, "principal_values_in_HSE06_MHz": [-1.57, -1.32, -0.62], "axis_of_b_in_HSE06": "-0.29 0.96 0.05", "quadrupole_coupling_eQVzz/h_MHz": {"HSE06": 40.3, "DD-PBE0": 40.4, "r²SCAN": 40.1, "PBEsol": 39.8}, "η_in_HSE06": 0.15}], "agreement_between_methods": {"about": "Each is against HSE06. The overlap is 1 − Σ|s − s′|/Σ(|s| + |s′|) over all atoms, and is 1 where their spins are the same. The counts and the mean are over the shells above that have a principal value of 5 MHz or more in HSE06, and the mean is of the changes' sizes, in the principal value whose axis lies nearest to that of HSE06's largest. DD-PBE0 has nearly HSE06's share of exact exchange in this host, so their agreement is little test.", "DD-PBE0": {"overlap_of_the_atoms'_spins": 1.0, "shells_with_the_same_sign_of_a": "7 of 7", "same_strongest_shell": true, "mean_change_in_the_largest_principal_value_percent": 0}, "r²SCAN": {"overlap_of_the_atoms'_spins": 0.98, "shells_with_the_same_sign_of_a": "6 of 6", "same_strongest_shell": true, "mean_change_in_the_largest_principal_value_percent": 16}, "PBEsol": {"overlap_of_the_atoms'_spins": 0.93, "shells_with_the_same_sign_of_a": "7 of 7", "same_strongest_shell": true, "mean_change_in_the_largest_principal_value_percent": 30}}, "host_crystal": {"space_group": "P2/m", "primitive_cell_Å": ["6.6346 0.0248 0.0275", "-1.6479 2.8543 0.0000", "1.6985 0.9806 8.6074"], "supercell_matrix": [[-2, -3, 1], [0, 3, -1], [-1, -3, -1]], "nearest_image_Å": 13.2}, "run_times": ["a rough start in PBEsol or PBEsol+U, an HSE06 relaxation, and the couplings in HSE06 and then in the three other methods, in VASP (168 atoms): 12,045 s on 32 vCPUs (Intel Xeon)."]}